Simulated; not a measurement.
{"formula": "CdC10N2H8I2", "space_group": "Cmmm", "property": "electric field gradients and quadrupole couplings", "method": {"name": "r²SCAN+rVV10", "program": "dft", "known_error": "In our tests on 74 crystals, 83 quadrupole couplings of various elements lay typically 10% from the measured ones, and within 25% four times in five, though small ones can be far off."}, "notes": ["The gradients are for atoms at rest. Vzz is the tensor's principal value of largest size. A coupling is the size of eQVzz/h, for the isotope's tabulated quadrupole moment Q (Stone, IAEA, INDC(NDS)-0833, 2021). A site's number counts its element's sites in the structure's order.", "Spin–orbit coupling is left out, which can move the gradients at and beside I. In our tests it moved some heavy elements' by next to nothing, and Bi's in Bi₂Se₃ by over half.", "Our tests had no ²H, and no ¹⁴N in a molecule. Where water or a CH₃, NH₃ or NH₄ group turns, a measured coupling is an average, and can be far smaller.", "The remaining notes are on the crystal's structure and ground state.", "The gap in r²SCAN+rVV10 is typically 20 to 30% too narrow, by our tests.", "With spin–orbit coupling a gap in r²SCAN+rVV10 is usually too narrow, so it needn't be nearer the real one than the gap without."], "values": {"sites": {"N": {"Vzz_1e21_V_per_m2": -6.73, "asymmetry": 0.22, "isotope": "14N", "quadrupole_coupling_size_MHz": 3.33, "highest_NQR_line_MHz": 2.68}, "H1": {"Vzz_1e21_V_per_m2": 2.85, "asymmetry": 0.09, "isotope": "2H", "quadrupole_coupling_size_MHz": 0.197, "highest_NQR_line_MHz": 0.152}, "H2": {"Vzz_1e21_V_per_m2": 2.81, "asymmetry": 0.09, "isotope": "2H", "quadrupole_coupling_size_MHz": 0.194, "highest_NQR_line_MHz": 0.15}, "Cd": {"Vzz_1e21_V_per_m2": -8.98, "asymmetry": 0.11}, "C1": {"Vzz_1e21_V_per_m2": 3.36, "asymmetry": 0.36}, "C2": {"Vzz_1e21_V_per_m2": 2.97, "asymmetry": 0.1}, "C3": {"Vzz_1e21_V_per_m2": 3.08, "asymmetry": 0.78}, "I": {"Vzz_1e21_V_per_m2": -21.1, "asymmetry": 0.08, "Vzz_axis": "along a", "isotope": "127I", "quadrupole_coupling_size_MHz": 352, "highest_NQR_line_MHz": 105}}}, "structure": {"cell": {"a": 11.78, "b": 13.044, "c": 4.134}, "sites": [["N", "4g", 0.1993, 0, 0], ["H", "8p", 0.0841, 0.3344, 0], ["H", "8p", 0.2077, 0.1576, 0], ["Cd", "2a", 0, 0, 0], ["C", "4g", 0.4373, 0, 0], ["C", "8p", 0.1249, 0.4087, 0], ["C", "8p", 0.2422, 0.4122, 0], ["I", "4j", 0, 0.1659, 0.5]], "relaxed_in": "r²SCAN+rVV10", "starting_structure": "a measured one from the Crystallography Open Database"}, "ground_state": {"method": "r²SCAN+rVV10", "program": "dft", "energy_above_hull_meV_per_atom": 194, "magnetic_order": "none"}, "notes_on_the_results": {"notes": ["By Löwdin's projections, I's p orbital along the axis of Vzz holds 1.95 electrons, and the two across it 1.85 each on average. These counts move charge from anions to cations, so they compare only between sites with like neighbours, and to about 0.03 electron. In our tests an imbalance of under 0.2 electron followed the gradient poorly."]}, "run_times": {"this_property": ["r²SCAN+rVV10 single point with electric field gradients (23 atoms, 150 k-points): 11 s on 16 vCPUs (AMD EPYC).", "r²SCAN+rVV10 single point (23 atoms, 150 k-points): 11 s on 16 vCPUs (AMD EPYC).", "Together these used 5.9 vCPU-minutes."]}}